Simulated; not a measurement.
{"formula": "Na3Fe2PdO6", "space_group": "C2/m", "property": "relaxed structure and formation energy", "method": {"name": "r²SCAN+U (U = 2.5 eV on Fe)", "program": "dft", "known_error": "On oxides and halides with a U in our tests, it missed measured formation enthalpies by 0.03 eV per atom and volumes by 1% on average. Its competing phases and elements may have used any of our builds. Put on one zero, their energies agreed within 0.13 meV per atom in nine of ten, but about one magnetic run in fifty ended in another state."}, "notes": ["A learned potential took the relaxation's first steps, and DFT finished it. No distortion of lower symmetry was looked for, except any that an order of spins or orbitals brings, so the crystal may be unstable against one.", "The hull is built from a list of measured and predicted phases of these elements, in the same method. Most of those were relaxed by a learned potential and then loosely by DFT, which in a few left the potential's cell as it was.", "The energies of the metals with a U, and of O₂, F₂ and Cl₂, each have a shift that is fitted to measured formation enthalpies.", "A label such as Na1 counts that element's sites, in the structure's order.", "The formation energy is relative to bcc Na, Fe's fitted energy, fcc Pd (ferromagnetic in r²SCAN, unlike the real metal; the moments lower that metal by about 10 meV per Pd atom) and O₂'s fitted energy.", "Our list of phases has no other structure of this formula, so none was compared.", "Its gap is called direct or indirect in the zone of the magnetic cell, which is twice as large as the crystal's primitive cell and folds its bands.", "r²SCAN+U can choose the wrong magnetic order, or give one to a crystal that really has none."], "caution": "Some of these results are doubtful; see the notes after them.", "structure": {"cell": {"a": 5.407, "b": 9.059, "c": 5.678, "beta": 110.19}, "sites": [["Na", "2a", 0, 0, 0], ["Na", "4g", 0, 0.3358, 0], ["Fe", "4h", 0, 0.1632, 0.5], ["Pd", "2d", 0, 0.5, 0.5], ["O", "4i", 0.2121, 0, 0.7193], ["O", "8j", 0.2354, 0.3307, 0.6986]], "relaxed_in": "r²SCAN+U (U = 2.5 eV on Fe)", "before_relaxation": {"source": "a calculated one from the Alexandria database", "space_group": "C2/m", "cell": {"a": 5.479, "b": 9.154, "c": 5.763, "beta": 110.17}, "sites": [["Na", "2a", 0, 0, 0], ["Na", "4g", 0, 0.3369, 0], ["Fe", "4h", 0, 0.1641, 0.5], ["Pd", "2d", 0, 0.5, 0.5], ["O", "4i", 0.2114, 0, 0.7149], ["O", "8j", 0.2345, 0.3299, 0.6994]]}}, "values": {"formation_energy_eV_per_atom": -1.556, "energy_above_hull_meV_per_atom": 36, "band_gap_eV": 1.36, "gap_is_direct": false, "least_direct_gap_eV": 1.37, "density_g_per_cm3": 4.87, "volume_Å3_per_atom": 10.88, "magnetic_order": "antiferromagnetic", "kind_of_order_is_decided_in_this_method": true, "net_moment_μB_per_formula_unit": 0.0, "dimensions_of_bonding": 3, "is_polar": false, "nearest_neighbours_Å": {"Fe–O": 2.02, "Pd–O": 2.06, "Na–O": 2.26}, "neighbours": {"Na1": "6 O (2 at 2.26 and 4 at 2.37 Å) [NaO₆ octahedron, angles 80 to 100°]", "Na2": "6 O (2 at 2.34, 2 at 2.36 and 2 at 2.46 Å) [NaO₆ octahedron, angles 79 to 101°]", "Fe": "6 O (2 at 2.02, 2 at 2.05 and 2 at 2.11 Å) [FeO₆ octahedron, angles 82 to 95°]", "Pd": "6 O (4 at 2.06 and 2 at 2.30 Å)", "O1": "2 Fe at 2.02 Å (94° apart), 3 Na (1 at 2.26 and 2 at 2.34 Å) and 1 Pd at 2.30 Å", "O2": "2 Fe at 2.05 and 2.11 Å, 1 Pd at 2.06 Å and 3 Na (1 at 2.36, 1 at 2.37 and 1 at 2.46 Å)"}, "shortest_distances_of_other_pairs_Å": {"Fe–Fe": 2.96, "Na–Na": 2.98, "Fe–Pd": 3.05, "Na–Fe": 3.17, "Na–Pd": 3.17}, "lowest_mixture_of_other_formulas": [{"formula": "NaFeO2", "space_group": "R-3m", "share_of_atoms": 0.667, "formation_energy_eV_per_atom": -1.797, "structure_is_from": "the Materials Project"}, {"formula": "Na2PdO3", "space_group": "Fddd", "share_of_atoms": 0.2, "formation_energy_eV_per_atom": -1.326, "structure_is_by_analogy": true}, {"formula": "NaPd3O4", "space_group": "Pm-3n", "share_of_atoms": 0.133, "formation_energy_eV_per_atom": -0.965, "structure_is_from": "the Materials Project"}], "energy_above_that_mixture_meV_per_atom": 36}, "notes_on_the_results": {"notes": ["Through its 6 O, each Na shares edges with 6 Na, 4 Fe and 2 Pd, and corners with 4 Fe and 2 Pd. Through its 6 O, Fe shares edges with 6 Na, 3 Fe and 3 Pd, and corners with 6 Na. Through its 6 O, Pd shares edges with 6 Na and 6 Fe, and corners with 6 Na.", "Occupations of the d shells' natural orbitals, out of 1 for each spin, with U = 2.5 eV on Fe: Fe, majority 1.00 × 3, 0.99 × 2 and minority 0.28, 0.26, 0.09, 0.08 × 2.", "The crystal has moments on Pd, which has no U, and in our tests on such compounds the gap in r²SCAN+U was typically a third of HSE06's."]}, "run_times": {"relaxation_and_ground_state": ["The learned potential PET-OMat, first guess at the structure, which DFT may not use (12 atoms): 7 s on 4 vCPUs (AMD EPYC).", "r²SCAN+U single point, 18 runs: from 6 s (12 atoms, 45 k-points, light settings) to 25 s (12 atoms, 84 k-points, spin-polarised) on 4 vCPUs (Intel Xeon), summing to 4.2 min.", "r²SCAN+U single point, 9 runs (spin-polarised): from 5 s (24 atoms, 32 k-points, light settings) to 22 s (24 atoms, 147 k-points) on 16 vCPUs (Intel Xeon), summing to 98 s.", "r²SCAN+U relaxation, 3 runs (spin-polarised): from 11 s (12 atoms, 84 k-points, 7 steps) to 78 s (12 atoms, 288 k-points, 11 steps) on 16 vCPUs (Intel Xeon), summing to 1.8 min.", "r²SCAN+U search for the lowest filling of the orbitals (12 atoms, 3×3×3 k-mesh, spin-polarised, light settings): 29 s on 4 vCPUs (Intel Xeon).", "r²SCAN+U single point with band energies, 2 runs (24 atoms, 147 k-points, spin-polarised): 26 s (bands at 107 k-points) and 50 s (bands at 89 k-points) on 16 vCPUs (Intel Xeon).", "Together these used 94 vCPU-minutes."]}}